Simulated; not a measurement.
{"formula": "Sr5AuIn4", "space_group": "P4/mmm", "property": "relaxed structure and formation energy", "method": {"name": "r²SCAN", "program": "dft", "known_error": "On alloys and other crystals with few anions or none in our tests, it missed measured formation enthalpies by 0.05 eV per atom and volumes by 1.5% on average. Its competing phases and elements may have used any of our builds. Put on one zero, their energies agreed within 0.13 meV per atom in nine of ten, but about one magnetic run in fifty ended in another state."}, "notes": ["A learned potential took the relaxation's first steps, and DFT finished it. No distortion of lower symmetry was looked for, except any that an order of spins or orbitals brings, so the crystal may be unstable against one.", "The values with spin–orbit coupling rest on a further run, with no atom moved. All the others leave it out.", "The hull is built from a list of measured and predicted phases of these elements, in the same method. Most of those were relaxed by a learned potential and then loosely by DFT, which in a few left the potential's cell as it was.", "In our tests the cohesive energies of 22 transition metals missed by 0.4 eV per atom on average, and a compound carries its elements' errors in proportion.", "The states at the Fermi level are averaged over about 0.1 eV.", "A label such as Sr1 counts that element's sites, in the structure's order.", "The formation energy is relative to fcc Sr (ferromagnetic in r²SCAN, unlike the real metal; the moments lower that metal by about 8 meV per Sr atom), fcc Au and tetragonal In.", "Our list of phases has no other structure of this formula, so none was compared."], "structure": {"cell": {"a": 3.987, "c": 20.245}, "sites": [["Sr", "1a", 0, 0, 0], ["Sr", "2g", 0, 0, 0.2041], ["Sr", "2g", 0, 0, 0.4093], ["Au", "1d", 0.5, 0.5, 0.5], ["In", "2h", 0.5, 0.5, 0.1033], ["In", "2h", 0.5, 0.5, 0.3044]], "relaxed_in": "r²SCAN", "before_relaxation": {"source": "a calculated one from the Alexandria database", "space_group": "P4/mmm", "cell": {"a": 4.046, "c": 19.94}, "sites": [["Sr", "1a", 0, 0, 0], ["Sr", "2g", 0, 0, 0.2037], ["Sr", "2g", 0, 0, 0.4078], ["Au", "1d", 0.5, 0.5, 0.5], ["In", "2h", 0.5, 0.5, 0.104], ["In", "2h", 0.5, 0.5, 0.3027]]}}, "values": {"formation_energy_eV_per_atom": -0.572, "energy_above_hull_meV_per_atom": 43, "cohesive_energy_eV_per_atom": 2.77, "band_gap_eV": 0.0, "states_at_fermi_level_per_eV_per_atom": 0.56, "unenhanced_sommerfeld_coefficient_mJ_per_K2_per_mol_of_atoms": 1.33, "density_g_per_cm3": 5.65, "volume_Å3_per_atom": 32.18, "magnetic_order": "none", "formation_energy_with_spin_orbit_eV_per_atom": -0.574, "band_gap_with_spin_orbit_eV": 0.0, "states_at_fermi_level_with_spin_orbit_per_eV_per_atom": 0.55, "dimensions_of_bonding": 3, "is_polar": false, "nearest_neighbours_Å": {"Sr–Au": 3.36, "Sr–In": 3.47}, "neighbours": {"Sr1": "8 In at 3.51 Å and 4 Sr at 3.99 Å", "Sr2": "8 In (4 at 3.47 and 4 at 3.48 Å) and 4 Sr at 3.99 Å", "Sr3": "4 Au at 3.36 Å, 4 In at 3.53 Å and 5 Sr (1 at 3.67 and 4 at 3.99 Å)", "Au": "8 Sr at 3.36 Å [cube]", "In1": "8 Sr (4 at 3.48 and 4 at 3.51 Å)", "In2": "8 Sr (4 at 3.47 and 4 at 3.53 Å)"}, "shortest_distances_of_other_pairs_Å": {"Au–In": 3.96, "Au–Au": 3.99, "In–In": 3.99}, "lowest_mixture_of_other_formulas": [{"formula": "SrIn", "space_group": "Fdd2", "share_of_atoms": 0.8, "formation_energy_eV_per_atom": -0.564, "structure_is_from": "the Materials Project"}, {"formula": "SrAu", "space_group": "P2_1/m", "share_of_atoms": 0.2, "formation_energy_eV_per_atom": -0.822, "structure_is_from": "the Materials Project"}], "energy_above_that_mixture_meV_per_atom": 43}, "notes_on_the_results": {"notes": ["The relaxed crystal is itself among the listed phases, one from Alexandria.", "No lower state came from starting with parallel or opposed spins."]}, "run_times": {"relaxation_and_ground_state": ["The learned potential PET-MAD, first guess at the structure, which DFT may not use (10 atoms): 15 s on 4 vCPUs (AMD EPYC).", "r²SCAN single point, 9 runs (10 atoms): from 10 s (100 k-points, light settings) to 46 s (32 k-points, spin-polarised) on 4 vCPUs (AMD EPYC), summing to 3.3 min.", "r²SCAN single point, 2 runs (20 atoms, spin-polarised, light settings): 20 s (50 k-points) and 25 s (49 k-points) on 16 vCPUs (AMD EPYC).", "r²SCAN relaxation (10 atoms, 128 k-points, 4 steps): 12 s on 16 vCPUs (AMD EPYC).", "r²SCAN single point with band energies (10 atoms, 144 k-points, bands at 96 k-points): 13 s on 16 vCPUs (AMD EPYC).", "r²SCAN single point with density of states (10 atoms, 50 k-points, 400-point k-mesh for the density of states): 25 s on 4 vCPUs (AMD EPYC).", "r²SCAN+SOC single point with density of states (10 atoms, 50 k-points, 400-point k-mesh for the density of states): 21 s on 16 vCPUs (AMD EPYC).", "Together these used 40 vCPU-minutes."]}}